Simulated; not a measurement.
{"formula": "HfSbS", "space_group": "C2/m", "property": "plasma frequency and Fermi velocity", "method": {"name": "r²SCAN", "program": "The DFT code and BoltzTraP2 26.3.1", "known_error": "In our tests on 28 metals, its plasma frequencies missed the measured ones by 13% in the median and were mostly too high, most of all in the magnets Fe and FeSn, at 1.7 and 2.6 times the measured."}, "notes": ["BoltzTraP2 interpolated the bands from 384 irreducible k-points. The sums over the Fermi surface are at 300 K, without spin–orbit coupling. The plasma frequency is Drude's, unscreened. All electrons are taken to have one mean free path λ, which isn't calculated. Correlations that make electrons heavier are left out."], "structure": {"cell": {"a": 13.638, "b": 3.58, "c": 6.084, "beta": 107.87}, "sites": [["Hf", "4i", 0.1462, 0, 0.0741], ["Sb", "4i", 0.4926, 0, 0.7426], ["S", "4i", 0.2224, 0, 0.7435]], "relaxed_in": "r²SCAN", "starting_structure": "a calculated one from the Alexandria database"}, "values": {"plasma_frequency_eV": 4.25, "rms_fermi_velocity_1e5_m_per_s": 7.42, "resistivity_times_mean_free_path_1e-16_ohm_m2": 22.7, "lowest_plasma_frequency_eV": 1.61, "highest_plasma_frequency_eV": 5.44, "resistivity_times_mean_free_path_along_best_axis_1e-16_ohm_m2": 15.9, "resistivity_times_mean_free_path_along_worst_axis_1e-16_ohm_m2": 106}, "ground_state": {"method": "r²SCAN", "program": "dft", "energy_above_hull_meV_per_atom": 80, "magnetic_order": "none"}, "notes_on_the_results": {"notes": ["The plasma frequency is 5.44 eV at 2° from c, 4.69 along b and 1.61 at 2° from the normal to the bc plane, with a root mean square of 4.25. On their own k-mesh, these sums have 0.29 states per eV and atom at the Fermi level.", "The resistivity times λ is 15.9 × 10⁻¹⁶ Ω m² along c, 16.8 along b and 106 normal to the bc plane, with a harmonic mean of 22.7."]}, "run_times": {"this_property": ["r²SCAN single point with band energies, 3 runs (6 atoms, 405 k-points): from 5 s (bands at 168 k-points) to 18 s (bands at 320 k-points) on 16 vCPUs, summing to 28 s.", "BoltzTraP2, band interpolation and Boltzmann transport, 2 runs (6 atoms, 4 bands): 7 s (168 irreducible k-points) and 7 s (384 irreducible k-points) on 4 vCPUs (Intel Xeon).", "Together these used 8.4 vCPU-minutes."]}}